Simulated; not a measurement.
{"formula": "Ca12As5N2", "space_group": "C2/m", "property": "Bader charges", "method": {"name": "r²SCAN+rVV10, with Bader's analysis of the density", "program": "our DFT code", "known_error": "In our tests on over 100 crystals, our DFT code's and VASP's mean charges of an element differed by 0.01 e in the median, and by about 0.3 e at most, in perchlorates, where our DFT code's match a calculation with all the electrons."}, "notes": ["Sites are numbered by element in the order of the structure's list, and are given only where an element's atoms differ by 0.05 e or more.", "A Bader charge is not an oxidation state: in a salt it's usually smaller, and in an alloy it also counts how the atoms share the space.", "Our own script averages the atoms' charges, and gives any maximum of the density on a bond between two like atoms of a non-metal or metalloid to those atoms.", "Electrons between the atoms, as in an electride, count as an atom's unless the density has a maximum there.", "The remaining notes are on the crystal's structure and ground state.", "r²SCAN+rVV10 can give a metal moments that are too large, or that the real one lacks, and can choose the wrong order."], "values": {"mean_charges_e": {"Ca": 1.31, "As": -2.29, "N": -2.11}, "charges_of_unlike_sites_e": {"Ca1": 1.04, "Ca2": 1.38, "Ca3": 1.39, "Ca4": 1.32, "As1": -2.37, "As2": -2.24, "As3": -2.29}, "mean_basin_volumes_Å3": {"Ca": 17.6, "As": 51.4, "N": 23.2}}, "structure": {"cell": {"a": 16.049, "b": 7.351, "c": 9.103, "beta": 106.48}, "sites": [["Ca", "4i", 0.0033, 0, 0.3265], ["Ca", "4i", 0.4987, 0, 0.3191], ["Ca", "8j", 0.1511, 0.2488, 0.0736], ["Ca", "8j", 0.1602, 0.2552, 0.581], ["As", "2a", 0, 0, 0], ["As", "4i", 0.3088, 0, 0.1515], ["As", "4i", 0.3146, 0, 0.6625], ["N", "4h", 0, 0.2481, 0.5]], "relaxed_in": "r²SCAN+rVV10", "starting_structure": "a calculated one from the Alexandria database"}, "ground_state": {"method": "r²SCAN+rVV10", "program": "our DFT code", "energy_above_hull_meV_per_atom": 102, "magnetic_order": "ferromagnetic", "kind_of_order_is_decided_in_this_method": false}, "run_times": {"this_property": ["Our DFT code, r²SCAN+rVV10 single point with Bader charges (19 atoms, 200 k-points, spin-polarised): 2.4 min on 16 vCPUs (Intel Xeon)."]}}